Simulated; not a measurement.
{"formula": "Ba2CaB2S6", "space_group": "C2/m", "property": "band gap", "method": {"name": "HSE06, without phonons or spin–orbit coupling, but for the values that name the coupling", "program": "dft", "known_error": "In our tests on 150 semiconductors to which it gave 1 to 4 eV, HSE06 missed the measured gap by 0.3 eV on average, and was up to about 1 eV too narrow in ionic ones."}, "notes": ["HSE06's band edges were sought on its k-mesh, at points where the ground state's bands lie at or near their edges, and where its own levels pointed to a narrower gap. So a place that symmetry doesn't fix is usually taken from those bands, and is only rough.", "Coordinates of k are in the reciprocal axes of the conventional cell."], "values": {"band_gap_eV": 3.15, "gap_type": "indirect, but nearly direct", "valence_top_at": "near k = (0.1, 0, −0.3)", "conduction_bottom_at": "Γ", "least_direct_gap_eV": 3.17, "least_direct_gap_at": "near k = (0.14, 0, −0.06)", "band_gap_with_spin_orbit_eV": 3.15}, "structure": {"cell": {"a": 11.569, "b": 6.582, "c": 8.014, "beta": 119.38}, "sites": [["Ba", "4i", 0.2086, 0, 0.7064], ["Ca", "2a", 0, 0, 0], ["B", "4i", 0.4525, 0, 0.2498], ["S", "4i", 0.2747, 0, 0.1555], ["S", "8j", 0.0442, 0.2624, 0.2982]], "relaxed_in": "r²SCAN", "starting_structure": "a calculated one from the Open Quantum Materials Database"}, "ground_state": {"method": "r²SCAN", "program": "dft", "energy_above_hull_meV_per_atom": 31, "band_gap_eV": 2.54, "magnetic_order": "none"}, "notes_on_the_results": {"notes": ["At their nearest, the two edges' k-points lie 0.25 Å⁻¹ apart.", "Spin–orbit coupling doesn't change the gap in r²SCAN on this structure, and so is taken not to change HSE06's."]}, "run_times": {"this_property": ["HSE06 single point with band energies (11 atoms, 36 k-points, bands at 5 k-points): 27 s on 16 vCPUs (AMD EPYC).", "r²SCAN+SOC single point with band energies (11 atoms, 36 k-points, with a search for the band edges over many further k-points): 16 s on 16 vCPUs (AMD EPYC).", "Together these used 11 vCPU-minutes.", "Of these, the runs added for a study of the band edges with spin–orbit coupling (methods run: r²SCAN+SOC) used 4.3 vCPU-minutes.", "A calculation may also rest on runs that weren't added for it."]}}